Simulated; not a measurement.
{"formula": "Rb3InSb2", "space_group": "Ibam", "property": "refractive index and optical absorption", "method": {"name": "r²SCAN+rVV10 by independent particles, moved to HSE06's gap, without excitons, local fields, phonons or spin–orbit coupling", "program": "dft", "known_error": "In our tests on 54 crystals with direct gaps over 1.2 eV, it missed the refractive index measured below the gap by 3% on average, while Abbe numbers were about a quarter too high, and absorption near the edge was often only half the measured."}, "notes": ["If p, d or f levels of Sb form a band edge, spin–orbit coupling mixes them, which can brighten a weak or forbidden transition, though not one that parity forbids, and can shrink the spread between polarisations.", "The onsets share the error of HSE06's gap. In our tests on 150 semiconductors to which it gave 1 to 4 eV, HSE06 missed the measured gap by 0.3 eV on average, and was up to about 1 eV too narrow in ionic ones.", "The remaining notes are on the crystal's structure and ground state.", "Without spin–orbit coupling, a narrow gap in r²SCAN+rVV10 of a compound of Sb, Te, Hg or Tl can be too wide as well as too narrow."], "caution": "Some of these results are doubtful; see the notes after them.", "values": {"refractive_index_at_long_wavelengths": 2.71, "electronic_permittivity": 7.34, "refractive_index_at_589_nm": 3.1, "refractive_index_at_589_nm_by_polarisation": {"along a": 3.13, "along b": 2.86, "along c": 3.31}, "birefringence_at_long_wavelengths": 0.158, "birefringence_at_589_nm": 0.45, "abbe_number": null, "onset_of_direct_absorption_at_1_per_μm_eV": 1.4, "onset_above_band_gap_eV": 0.17, "onset_of_direct_absorption_at_10_per_μm_eV": 1.75, "direct_absorption_at_589_nm_per_μm": 13, "efficiency_of_an_ideal_solar_cell_0.5_μm_thick_by_direct_absorption_percent": 28.0}, "structure": {"cell": {"a": 8.617, "b": 15.709, "c": 7.529}, "sites": [["Rb", "4a", 0, 0, 0.25], ["Rb", "8j", 0.2081, 0.3264, 0], ["In", "4b", 0.5, 0, 0.25], ["Sb", "8j", 0.1881, 0.5978, 0]], "relaxed_in": "r²SCAN+rVV10", "starting_structure": "a calculated one, made by putting other elements into a structure from the Materials Project or the Crystallography Open Database and relaxing it with the learned potential PET-OMat"}, "ground_state": {"method": "r²SCAN+rVV10", "program": "dft", "energy_above_hull_meV_per_atom": 0, "magnetic_order": "none"}, "notes_on_the_results": {"notes": ["Every transition is moved up by 0.31 eV, which makes the least direct gap 1.25 eV, as in HSE06. The band gap in HSE06 is 1.22 eV, and without phonons nothing is absorbed between the two.", "The transition across r²SCAN+rVV10's least direct gap, at Γ, is forbidden or nearly so: its Kane energy 2|p|²/m is under 0.01 eV. The first transition at that point whose mean Kane energy is 1 eV or more lies 0.11 eV higher.", "Some polarisation reaches 1 per μm at 1.36 eV, and at 1.49 eV all of them do, a spread of 0.12 eV. By axis, it is first reached at 1.36 eV along a, 1.39 eV along b and 1.49 eV along c.", "Up to 8 eV, the mean ε₂, smoothed by 0.1 eV, has a peak of 12 at 3.4 eV.", "Light of 589 nm lies above the direct gap, so the index there is the real part of a complex one, which we haven't tested and which can change fast with the wavelength. The mean index doesn't rise from 656 nm to 486, where it is 3.17 and 3.05, so it has no Abbe number.", "Sunlight (AM1.5G) offers 38.8 mA/cm² above the band gap of 1.22 eV, of which a film 500 nm thick on a mirror, with no reflection at its front, absorbs 32.9. With only the radiative loss of a perfect absorber with that gap, a film's efficiency would be 28.0%.", "Spin–orbit coupling, which is left out, narrows the least direct gap by 0.14 eV, and may move the onsets by as much."]}, "run_times": {"this_property": ["HSE06 single point with band energies (12 atoms, 32 k-points, bands at 5 k-points): 28 s on 32 vCPUs (Intel Xeon).", "r²SCAN+rVV10 single point with independent-particle optics (12 atoms, 72 k-points, 36-point k-mesh for the optics, 155 bands, k·p interpolation between the k-points): 2.5 min on 4 vCPUs (Intel Xeon).", "r²SCAN+rVV10 single point with independent-particle optics (12 atoms, 72 k-points, 1 k-point for the optics, 22 empty bands): 2.1 min on 4 vCPUs (Intel Xeon).", "Together these used 34 vCPU-minutes."]}}